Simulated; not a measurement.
{"formula": "Ag3AsSe3", "space_group": "R3c", "property": "spin–orbit splittings at the band edges", "method": {"name": "r²SCAN with spin–orbit coupling", "program": "dft", "known_error": "In our tests on 11 semiconductors with no atom heavier than tellurium, r²SCAN's split-off energies were typically 5% under the measured ones (in Carrier and Wei, arXiv:cond-mat/0403409), while its gaps are usually too narrow, and its spin splittings have had only one test against measurement (Sakano et al., arXiv:1205.3005)."}, "notes": ["The bands, and so the gap, were made self-consistent with spin–orbit coupling, with no atom moved.", "Coordinates of k are in the reciprocal axes of the conventional cell.", "The remaining notes are on the crystal's structure and ground state.", "A real form can lie above another if it is made at high pressure or temperature. DFT can also misrank two forms, as r²SCAN puts rutile above anatase, and hcp Co above bcc.", "r²SCAN puts Cu's and Ag's filled d levels too high, so such a compound's gap is typically 0.6 to 1.1 eV too narrow, and can close."], "caution": "The crystal's structure or ground state is in some doubt; see the notes after the results.", "structure": {"cell": {"a": 11.389, "c": 8.957}, "sites": [["Ag", "18b", 0.0306, 0.4071, 0], ["As", "6a", 0, 0, 0.1219], ["Se", "18b", 0.2132, 0.4517, 0.6569]], "relaxed_in": "r²SCAN", "starting_structure": "a measured one from the Crystallography Open Database"}, "values": {"r²SCAN_gap_without_the_coupling_eV": 1.02, "r²SCAN_gap_with_the_coupling_eV": 1.02, "valence_top_at": "Γ", "conduction_bottom_at": "near k = (0, 0, 0.67)", "valence_spin_splitting_meV": 0, "valence_spin_splitting_coefficient_α_eV_Å": 0.12, "conduction_spin_splitting_meV": 0}, "ground_state": {"method": "r²SCAN", "program": "dft", "energy_above_hull_meV_per_atom": 18, "magnetic_order": "none"}, "notes_on_the_results": {"notes": ["Without the coupling, neither edge is a threefold level that lies clear of the other bands, so no split-off energy is given.", "Spins at the valence edge: the band's two branches lie within 1 meV of each other. Near Γ they part by 2αk, with a linear coefficient α of 0.12 eV Å across [0 0 1] and next to nothing along it. The spins circle round the point at right angles to k, in Rashba's pattern. Their component along any one axis makes up at most 50% of their squared length, with each direction of k weighted by its splitting squared. By the same measure, Rashba's pattern makes up 100%.", "Spins at the conduction edge: the band's two branches lie within 1 meV of each other. The edge is a valley away from the k-points at which time reversal makes them meet, so it has no linear coefficient. Of such points the band comes nearest to the edge at the zone-boundary point k = (0.5, 0.5, 0), 49 meV higher, near which its branches part by 2αk, with α of 0.21 eV Å along [1 1 0] and next to nothing across it.", "The remaining notes are on the crystal's structure and ground state.", "The crystal lies 18 meV per atom above another structure of this formula, in space group Pnma."]}, "run_times": {"this_property": ["r²SCAN+SOC single point with band energies (14 atoms, 28 k-points, with a search for the band edges over many further k-points): 76 s on 16 vCPUs (AMD EPYC)."]}}